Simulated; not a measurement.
{"material": "amorphous SiO₂/largely crystalline HfO₂ with an oxide layer of 75% Ce and 25% V", "family": "dipole layers between amorphous silica and largely crystalline hafnia", "design": {"dopant": "V", "codopant": "Ce", "share": 75}, "added_cations_1e14_per_cm2": {"Ce": 5.44, "V": 1.81}, "method": "Learned potentials made this structure. NEP89 quenched the two films, and PET-MAD relaxed them, and then, with every mass set to 25 u, melted the middle of the stack at 5000 K, held it at 3200 K for 4.5 ps, cooled it to 1400 K in 9 ps and then to 100 K, and relaxed it. r²SCAN at 500 eV (PAW, Γ point, dipole correction) then relaxed it for up to 12 steps, towards 0.12 eV/Å. Atoms tagged 0 stayed where the potentials put them, and those tagged 2 moved as one body. The undoped stacks' and crystalline oxides' values were calculated beforehand in the DFT code, with the same PAW files. A threshold shift is the vacuum step of a blank, which is the same stack with a layer of HfO₂, less this stack's.", "check_against_measurements": "This method missed its check: for six elements, differences between mean shifts were 0.32 V off, where 0.25 was allowed and predicting no change gives 0.44. That supports a large change's direction, and not its size. The other quantities are unchecked. No measured shift was compared for Ce. No measured shift was compared for V.", "limits": "There is no silicon channel, gate metal or fixed charge, and the layer was put at the interface by hand. The potentials have no explicit long-range electrostatics. PET-MAD's energies favour large dipoles more than r²SCAN's do, so it probably exaggerates differences between layers. The slab's free faces can set its gap. The melt's height is fixed by an assumed volume for each oxide, which the added thickness mostly repeats.", "note": "This is one small glass. Its step scatters from glass to glass by 0.6 to 1.2 V, depending on the layer, so only the mean of many is a prediction. A state's shares are as the DFT code divides it among the atoms, and another division would give other shares.", "zero_of_the_shifts": "The blank only adds HfO₂ to HfO₂, which should shift nothing, yet its vacuum step lies 0.26 ± 0.05 V from that of the stack with no layer, for an unknown cause. So the zero of these shifts is unsure by about that much, and those from the blank were mostly more negative than the measured ones.", "threshold_shift_of_all_cells_V": {"mean": -0.461, "standard_error": 0.061, "cells": 122, "mean_from_the_stack_with_no_layer": -0.198}, "left_out_of_the_mean_because": "the gap was under 0.2 eV", "r2SCAN": {"vacuum_step_hafnia_less_silica_eV": 0.166, "slab_gap_eV": 0.114, "highest_filled_state_shares": {"Si": 0.0, "O": 0.96, "Hf": 0.04, "Ce": 0.0, "V": 0.0}, "lowest_empty_state_shares": {"Si": 0.0, "O": 0.04, "Hf": 0.0, "Ce": 0.95, "V": 0.01}, "threshold_shift_V": -1.407, "largest_force_left_eV_per_angstrom": 0.094, "dopants": {"Ce": {"effective_coordination_number": 5.72, "oxygen_bond_angstrom": 2.275, "share_of_its_oxygens_on_Si": 0.37, "share_of_its_oxygens_on_Hf": 0.63}, "V": {"effective_coordination_number": 4.0, "oxygen_bond_angstrom": 1.734, "share_of_its_oxygens_on_Si": 0.44, "share_of_its_oxygens_on_Hf": 0.33}}, "Si_O_Si_bridges": 41, "oxygens_on_one_Si": 14, "O_O_bonds": 0}, "structure_from_the_learned_potentials": {"cell_angstrom": [10.5, 10.5, 30.0], "elements": "Si Si O O O O Si Si O Si Si Si O O Si O O O O O Si Si Si O Si Si O O Si Si O Si O O O O O Si Si O O O O O O O O O O O Si O Si O O O Si O O O Si O O O O O O O O Si Si O O O O O Hf Hf Hf O O O Hf O O O O O Hf O Hf O Hf O O O O Hf O O Hf O Hf Hf Hf O O Hf Hf O Hf O O O O O Hf O O O O O Hf Hf Hf O Hf O Hf O O O O O O Hf O O O O O Hf O Hf Ce O Ce O O O O O O O Ce Ce O Ce V Ce O O O O O O O V O", "tags": "1110111010001000001010101001111100010000111001100100101001011110011001011121111112121222212121211222122211121122221211122121211222111122222211211111111111111111111111111", "positions_angstrom": [[3.389, 2.494, 12.72], [8.268, 0.959, 9.441], [1.833, 5.627, 9.765], [2.651, 1.291, 7.448], [1.531, 8.384, 9.334], [9.533, 0.208, 10.125], [2.834, 7.029, 14.66], [8.625, 1.405, 6.338], [1.697, 10.461, 10.785], [2.862, 2.906, 7.378], [1.826, 6.92, 8.731], [10.411, 3.842, 6.289], [3.483, 8.327, 10.97], [6.499, 3.457, 7.612], [7.624, 4.631, 7.656], [4.256, 3.054, 6.457], [7.015, 5.874, 6.832], [8.949, 10.359, 5.916], [0.899, 4.439, 18.653], [7.37, 8.236, 5.79], [2.652, 9.354, 10.021], [3.783, 0.12, 7.485], [2.938, 4.477, 10.222], [3.461, 9.398, 6.454], [0.114, 10.428, 11.31], [7.291, 8.768, 8.996], [8.755, 1.414, 7.982], [4.64, 6.445, 18.736], [9.424, 5.074, 13.104], [7.772, 3.97, 10.555], [5.628, 7.266, 11.953], [4.051, 6.995, 11.716], [2.096, 7.242, 5.585], [6.136, 8.044, 8.106], [7.091, 1.838, 5.852], [4.254, 3.695, 13.394], [9.135, 4.276, 7.201], [0.604, 6.722, 6.072], [6.324, 7.329, 6.643], [3.176, 3.6, 8.837], [0.328, 0.967, 15.2], [7.533, 8.01, 10.368], [7.906, 2.353, 10.242], [7.843, 4.937, 9.219], [9.776, 2.42, 5.707], [8.448, 5.799, 14.201], [6.227, 9.822, 11.91], [1.421, 3.504, 6.872], [3.222, 7.095, 7.908], [10.267, 6.396, 12.599], [3.409, 7.758, 6.43], [8.639, 8.682, 8.037], [6.817, 8.321, 11.773], [4.869, 7.239, 5.921], [7.107, 3.193, 13.709], [10.0, 7.893, 5.807], [8.78, 8.806, 6.389], [10.191, 0.96, 12.479], [7.026, 10.352, 9.244], [3.992, 5.557, 10.91], [1.836, 1.583, 15.321], [4.154, 6.896, 15.656], [9.956, 3.827, 14.038], [5.224, 0.85, 7.261], [3.758, 9.966, 8.946], [6.68, 0.684, 18.314], [2.767, 3.252, 11.364], [0.204, 5.249, 5.452], [0.657, 6.54, 7.69], [9.757, 7.911, 12.904], [5.748, 2.313, 6.74], [4.471, 1.251, 12.618], [5.609, 3.85, 16.119], [6.194, 2.435, 20.809], [7.852, 2.502, 24.543], [1.066, 0.675, 18.729], [8.063, 6.209, 18.169], [7.188, 4.111, 20.295], [5.357, 7.627, 20.296], [4.291, 9.623, 18.415], [8.818, 5.471, 19.877], [2.602, 6.007, 24.536], [2.621, 5.877, 19.367], [10.294, 2.505, 24.486], [7.893, 2.492, 16.028], [7.854, 6.001, 24.538], [2.596, 9.506, 24.54], [10.248, 7.758, 22.529], [8.999, 7.754, 24.115], [7.023, 7.787, 18.988], [6.412, 9.502, 23.015], [8.891, 2.873, 20.276], [9.0, 0.751, 24.118], [9.098, 4.939, 16.811], [7.525, 4.249, 22.726], [6.813, 6.237, 16.411], [8.937, 10.155, 19.618], [3.746, 0.753, 24.116], [4.998, 0.752, 22.531], [7.527, 0.75, 22.73], [4.852, 5.53, 17.004], [4.999, 7.751, 22.529], [3.746, 7.755, 24.113], [3.748, 4.254, 24.117], [10.311, 0.787, 20.378], [5.992, 9.54, 20.757], [1.003, 2.54, 20.783], [1.162, 6.007, 23.01], [7.834, 9.509, 18.171], [2.533, 0.37, 16.132], [6.412, 6.001, 23.014], [7.526, 7.754, 22.728], [4.998, 4.253, 22.533], [10.25, 0.753, 22.53], [1.015, 9.716, 20.891], [10.295, 6.006, 24.483], [6.025, 1.939, 16.788], [6.296, 5.933, 20.921], [4.619, 2.144, 18.254], [2.276, 7.758, 22.721], [2.277, 0.757, 22.724], [2.297, 2.019, 13.819], [6.411, 2.499, 23.016], [7.553, 4.476, 15.497], [1.16, 9.507, 23.01], [9.912, 8.356, 14.459], [5.338, 0.804, 19.974], [10.29, 9.507, 24.485], [1.163, 2.506, 23.012], [2.601, 2.506, 24.541], [1.187, 5.862, 20.836], [9.005, 7.771, 17.239], [3.353, 4.175, 19.912], [6.038, 5.509, 13.86], [5.037, 9.502, 24.483], [8.999, 4.251, 24.113], [5.043, 2.502, 24.489], [5.045, 6.006, 24.489], [7.848, 9.503, 24.548], [2.277, 4.256, 22.726], [3.354, 0.8, 20.136], [10.39, 4.296, 20.419], [10.249, 4.252, 22.527], [2.423, 9.528, 19.464], [7.725, 8.126, 15.261], [10.424, 8.895, 11.841], [0.45, 9.387, 16.377], [8.065, 8.069, 12.811], [6.313, 4.177, 11.274], [1.805, 2.83, 16.349], [5.076, 9.164, 14.077], [6.398, 8.978, 16.556], [5.173, 0.852, 15.402], [3.271, 6.846, 13.11], [0.793, 4.74, 16.399], [9.037, 1.646, 14.162], [2.873, 5.212, 17.364], [4.161, 9.367, 16.328], [5.889, 4.155, 12.995], [2.557, 2.53, 18.897], [1.685, 8.499, 17.867], [8.836, 4.441, 11.701], [8.881, 10.093, 16.457], [7.295, 0.194, 14.023], [1.672, 5.942, 14.955], [2.296, 8.507, 15.054], [3.252, 7.789, 20.206], [5.652, 0.091, 13.473], [6.707, 4.588, 18.45]]}, "structure_after_r2SCAN": {"cell_angstrom": [10.5, 10.5, 30.0], "elements": "Si Si O O O O Si Si O Si Si Si O O Si O O O O O Si Si Si O Si Si O O Si Si O Si O O O O O Si Si O O O O O O O O O O O Si O Si O O O Si O O O Si O O O O O O O O Si Si O O O O O Hf Hf Hf O O O Hf O O O O O Hf O Hf O Hf O O O O Hf O O Hf O Hf Hf Hf O O Hf Hf O Hf O O O O O Hf O O O O O Hf Hf Hf O Hf O Hf O O O O O O Hf O O O O O Hf O Hf Ce O Ce O O O O O O O Ce Ce O Ce V Ce O O O O O O O V O", "tags": "1110111010001000001010101001111100010000111001100100101001011110011001011121111112121222212121211222122211121122221211122121211222111122222211211111111111111111111111111", "positions_angstrom": [[3.431, 2.509, 12.633], [8.266, 0.956, 9.439], [1.832, 5.637, 9.765], [2.651, 1.291, 7.448], [1.533, 8.39, 9.321], [9.542, 0.236, 10.128], [2.805, 7.141, 14.532], [8.625, 1.405, 6.338], [1.704, 10.475, 10.777], [2.862, 2.906, 7.378], [1.826, 6.92, 8.731], [10.411, 3.842, 6.289], [3.512, 8.344, 10.936], [6.499, 3.457, 7.612], [7.624, 4.631, 7.656], [4.256, 3.054, 6.457], [7.015, 5.874, 6.832], [8.949, 10.359, 5.916], [0.909, 4.455, 18.405], [7.37, 8.236, 5.79], [2.65, 9.361, 10.011], [3.783, 0.12, 7.485], [2.957, 4.506, 10.195], [3.461, 9.398, 6.454], [0.121, 10.411, 11.302], [7.291, 8.768, 8.996], [8.755, 1.414, 7.982], [4.665, 6.54, 18.514], [9.48, 5.034, 13.031], [7.785, 3.956, 10.537], [5.643, 7.274, 11.959], [4.074, 7.004, 11.656], [2.096, 7.242, 5.585], [6.136, 8.044, 8.106], [7.091, 1.838, 5.852], [4.265, 3.694, 13.369], [9.135, 4.276, 7.201], [0.604, 6.722, 6.072], [6.324, 7.329, 6.643], [3.176, 3.6, 8.837], [0.387, 1.079, 15.219], [7.543, 7.959, 10.329], [7.875, 2.346, 10.216], [7.843, 4.937, 9.219], [9.776, 2.42, 5.707], [8.472, 5.787, 14.071], [6.3, 9.824, 11.837], [1.421, 3.504, 6.872], [3.222, 7.095, 7.908], [10.312, 6.356, 12.498], [3.409, 7.758, 6.43], [8.639, 8.682, 8.037], [6.839, 8.308, 11.725], [4.869, 7.239, 5.921], [7.164, 3.195, 13.671], [10.0, 7.893, 5.807], [8.78, 8.806, 6.389], [10.188, 0.857, 12.538], [7.026, 10.352, 9.244], [4.042, 5.585, 10.822], [1.925, 1.621, 15.227], [4.143, 7.001, 15.494], [10.043, 3.843, 14.017], [5.224, 0.85, 7.261], [3.758, 9.966, 8.946], [6.676, 0.752, 18.133], [2.771, 3.301, 11.334], [0.204, 5.249, 5.452], [0.657, 6.54, 7.69], [9.802, 7.868, 12.798], [5.748, 2.313, 6.74], [4.542, 1.307, 12.447], [5.632, 3.908, 15.98], [6.217, 2.511, 20.575], [7.855, 2.579, 24.306], [1.074, 0.694, 18.48], [8.075, 6.318, 18.038], [7.215, 4.18, 20.108], [5.362, 7.714, 20.106], [4.317, 9.652, 18.243], [8.841, 5.537, 19.701], [2.605, 6.084, 24.3], [2.636, 5.966, 19.14], [10.297, 2.582, 24.249], [7.935, 2.543, 16.003], [7.857, 6.078, 24.301], [2.598, 9.583, 24.304], [10.25, 7.834, 22.292], [9.002, 7.831, 23.879], [7.037, 7.896, 18.787], [6.415, 9.579, 22.779], [8.926, 2.914, 20.045], [9.002, 0.828, 23.881], [9.142, 5.07, 16.679], [7.528, 4.326, 22.489], [6.841, 6.334, 16.258], [9.006, 10.23, 19.333], [3.749, 0.83, 23.879], [5.001, 0.829, 22.294], [7.53, 0.826, 22.493], [4.86, 5.61, 16.816], [5.001, 7.828, 22.292], [3.749, 7.832, 23.876], [3.751, 4.331, 23.881], [10.31, 0.888, 20.169], [6.018, 9.621, 20.536], [1.034, 2.602, 20.532], [1.165, 6.084, 22.773], [7.813, 9.611, 17.98], [2.607, 0.419, 16.057], [6.415, 6.078, 22.778], [7.529, 7.83, 22.491], [5.001, 4.329, 22.296], [10.252, 0.83, 22.293], [1.006, 9.791, 20.662], [10.298, 6.083, 24.246], [6.001, 2.009, 16.638], [6.315, 6.014, 20.669], [4.629, 2.197, 18.077], [2.279, 7.834, 22.485], [2.28, 0.833, 22.488], [2.34, 1.955, 13.693], [6.414, 2.576, 22.779], [7.592, 4.529, 15.425], [1.162, 9.583, 22.774], [9.972, 8.361, 14.339], [5.33, 0.877, 19.829], [10.293, 9.583, 24.248], [1.166, 2.582, 22.776], [2.604, 2.583, 24.305], [1.195, 5.929, 20.572], [9.043, 7.893, 17.071], [3.361, 4.256, 19.655], [6.058, 5.513, 13.815], [5.04, 9.579, 24.246], [9.002, 4.327, 23.876], [5.046, 2.579, 24.253], [5.048, 6.083, 24.252], [7.85, 9.579, 24.312], [2.28, 4.332, 22.489], [3.344, 0.839, 19.931], [10.413, 4.356, 20.2], [10.252, 4.328, 22.291], [2.422, 9.584, 19.298], [7.807, 8.178, 15.122], [10.454, 8.844, 11.726], [0.498, 9.444, 16.277], [8.112, 8.042, 12.732], [6.341, 4.196, 11.268], [2.003, 2.911, 16.187], [4.961, 9.238, 13.898], [6.426, 9.052, 16.34], [5.204, 0.923, 15.196], [3.231, 6.821, 13.008], [0.796, 4.746, 16.199], [9.01, 1.555, 14.239], [2.88, 5.317, 17.137], [4.209, 9.408, 16.177], [5.912, 4.144, 12.979], [2.555, 2.572, 18.686], [1.694, 8.489, 17.697], [8.906, 4.364, 11.647], [8.863, 10.186, 16.185], [7.32, 0.159, 13.933], [1.58, 6.147, 14.88], [2.307, 8.645, 14.874], [3.257, 7.852, 20.003], [5.647, 0.132, 13.359], [6.756, 4.675, 18.244]]}, "run_times": ["melt and quench of 2 cells with the learned potential PET-MAD, 64 runs (169 atoms): 2,076 to 7,426 s each on 4 vCPUs (AMD EPYC, Intel Xeon).", "r²SCAN relaxation, 126 runs (169 atoms): 527 to 4,284 s each on 16 vCPUs (AMD EPYC, Intel Xeon).", "HSE06 single point, 4 runs (169 atoms): 1,064 to 1,341 s each on 16 vCPUs (AMD EPYC, Intel Xeon).", "r²SCAN relaxation, with no result as it passed its time limit: 21,604 s on 16 vCPUs (Intel Xeon)."]}